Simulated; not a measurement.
{"formula": "CoAl", "space_group": "Pm-3m", "property": "a calculation that gave no result", "of": {"calculation": "the phonons' Boltzmann equation", "settings": {"functional": "r2SCAN", "temperature": 300, "grain": 100}}, "method": {"name": "the phonons' Boltzmann equation, for the crystal as relaxed in r²SCAN", "program": "dft"}, "notes": ["The remaining notes are on the crystal's structure and ground state.", "r²SCAN can give a metal moments that are too large, or that the real one lacks, and can choose the wrong order."], "caution": "The crystal's structure or ground state is in some doubt; see the notes after the results.", "structure": {"cell": {"a": 2.834}, "sites": [["Co", "1a", 0, 0, 0], ["Al", "1b", 0.5, 0.5, 0.5]], "relaxed_in": "r²SCAN", "starting_structure": "a calculated one from the Materials Project"}, "ground_state": {"method": "r²SCAN", "program": "dft", "energy_above_hull_meV_per_atom": 0, "magnetic_order": "antiferromagnetic"}, "notes_on_the_results": {"notes": ["The conductivity isn't settled, since in 1 of the first 2 pairs of displaced supercells the electrons settled with other magnetic moments than the crystal's at rest. The supercells have other k-points and another smearing than the ground state, which can change a metal's moments too.", "The remaining notes are on the crystal's structure and ground state.", "In its magnetic order, a distortion strains the crystal by up to 1.7%, which is averaged out in the structure that is given."]}, "run_times": {"this_calculation": ["Drawing of randomly displaced supercells: 1 s on 4 vCPUs (Intel Xeon).", "r²SCAN single point, 4 runs (32 atoms, 48 k-points, spin-polarised): 91 s to 5.0 min each on 16 vCPUs, summing to 14 min.", "Together these used 3.6 vCPU-hours."]}}